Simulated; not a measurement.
{"title": "Selective deposition: binding and first reactions of HfCp(OMe)₃ [(cyclopentadienyl)trimethoxohafnium] on bare Ru(0001)", "notation": "A star marks what is bound to the surface. Cp is cyclopentadienyl and OMe is methoxo.", "series": [{"series": "Selective deposition: HfCp(OMe)₃ [(cyclopentadienyl)trimethoxohafnium] on each surface", "what_changes": "the surface"}, {"series": "Selective deposition: each precursor on bare Ru(0001)", "what_changes": "the precursor"}], "method": {"slab": "The slab was cut from the bulk crystal, with 4 atomic layers. The lowest 2 are held at the bulk's places. For this record DFT relaxed all but the 32 held atoms of the slab's 64 (Ru₆₄), in a periodic cell of 10.79 by 10.79 Å at 120° (1.01 nm²) that is 27.5 Å high.", "dft": "Plane-wave PAW DFT, with a cutoff of 540 eV (around which the plane waves fade out), a 3×3 mesh of k-points shifted from Γ by 0.5 and 0.5 of a step, Gaussian smearing of 0.2 eV and a dipole correction. Each gas is one molecule in a box, at the same cutoff. Structures were converged on r²SCAN+rVV10's own forces, to 0.03 eV/Å unless a doubt says otherwise, by our optimiser, in which a learned potential only chooses the next point. Each energy is then a single point with a search for lower electronic states, magnetic ones included. The values in optB88-vdW, rev-vdW-DF2 and RPBE are such single points on r²SCAN+rVV10's structures, and not those methods' own minima or saddles. RPBE has no dispersion term, so can put a state that dispersion binds, as it does a large adsorbed molecule, far too high.", "search_for_poses": "Poses of the whole molecule were proposed by the learned potential PET-MAD-S 1.6.0 and another learned potential, from 240 starts and by brief heating. DFT relaxed 6 of the lowest. The bound state is the lowest that stayed whole, of those and of the reactions' own starts, and a lower one may exist.", "search_for_reactions": "The sorts of reaction were chosen by rule, from the molecule's groups and the face's sites. Each was searched with the potential PET-MAD (PET-MAD-S 1.6, learned from r²SCAN without spin), with D3(BJ) added, from many docked starts at a few sites of each kind and from the lowest poses, by climbing from half-made bonds and by driving them. DFT followed the likeliest paths of the likeliest sorts, going by their tops and by how firmly their products are held. A product is its own path's, and a lower one may lie at another site. A saddle has a negative curvature in DFT, and was followed down on both sides. No barrier was searched for between the gas, the bound state and a path's own start. A lower path, or another reaction altogether, may exist.", "warnings": "The optimiser's points go through the program's interface for dynamics, which can warn of a trajectory's energy whenever the search jumps to an unrelated structure. A real change of electronic state at a given structure shows against its single point, and is then listed as a doubt.", "states": "All of these are r²SCAN+rVV10's, unless a key names another method. An atom's number is its place in the cell, and a bonded neighbour is any atom within about 1.3 times the sum of the covalent radii, which at a saddle can be a mere contact. Energies count from the surface before the step, with any arriving gas far away. An imaginary wavenumber is from DFT's curvature along a direction that the optimiser's model gave, so its size is a lower limit. Where a molecule has no bound empty level, its LUMO is a state of its box. A d band's centre is taken from 10 eV below the Fermi level to 5 eV above. The dipole is the whole cell's, and is positive where its positive end is on top. Lists of vibrations hold the other atoms still, and so can give a smaller imaginary one. Positions are those of the molecule and the atoms that hold it, with the vacuum along +z."}, "known_errors": ["This method's transition states missed our check against measurements: r²SCAN+rVV10 put 18 of 19, mostly of small molecules on silicon and metals, lower against the gas than experiments do, and was off by 0.38 eV on average (76% of their mean size, or 3.7 decades in a rate at 250 °C), and rev-vdW-DF2 by 0.30 eV (59%). A second check judged r²SCAN+rVV10's mean errors by pass marks that we fixed beforehand. Its measurements are mostly of small molecules, and its desorptions mostly of weakly bound ones, near 200 K. The 55 free-energy barriers to desorption from metals were 22% off, mostly too high, which passes, but is no better than guessing one value for all (rev-vdW-DF2 was 30% off, mostly too low, and misses). Without Au and Ag r²SCAN+rVV10's error is 32%, which would miss. The 31 on bare oxides and graphite were 18% off, which passes (rev-vdW-DF2 was 29% off, and misses). The 20 prefactors of desorption were 1.5 decades off, mostly too high, which only just passes, but is no better than guessing one value for all. The 16 free-energy barriers to a first reaction on metals were 26% off, mostly too low, which misses (rev-vdW-DF2 was 26% off, mostly too low, and misses). The 14 free-energy barriers to a layer's decomposition on metals were 51% off, mostly too high, which misses, and is no better than guessing one value for all (rev-vdW-DF2 was 50% off, and misses). The worst was four times too high, in a perfect layer that left its fragments no free site, and 3 more layers gave no value. The 10 chances that a precursor reacts at a collision were 4.2 decades off, too high in 8, which misses, and is no better than guessing one value for all (rev-vdW-DF2 was 4.0 decades off, too high in 8, and misses). About half of those references are our estimates from the dose that saturates a face, whereas the calculation is for its best site. The 12 chances that H₂ or CH₄ reacts at a collision with a metal were 1.6 decades off, too high in 12, which passes (rev-vdW-DF2 was 1.0 decades off, too high in 10, and passes). The 43 full layers' densities were 27% off, which misses. On metals the outcome was right for 42 of 43 molecules that react on heating, and 18 of 27 that leave whole, which misses. Another 5 of its slowest cases hadn't ended. No rate was checked for a precursor of Mo, Ru or Hf, on a native oxide, or for any precursor on a layer.", "In r²SCAN+rVV10, 39 bound states moved by 0.02 eV on average (1% of the binding), and by 0.2 eV at most. The tops of 34 fastest reactions moved by 0.11 eV (11% of the barrier): four were lower by 0.1 to 0.5 eV, and three were higher, the worst by 0.8 and 1.2 eV. Once a slower reaction's top fell by 0.5 eV, which made it the fastest. Both searches share their potentials and their rules for sites, so they can miss the same path.", "Outside the rates, energies are electronic ones, extrapolated to no smearing, with no zero-point, thermal or entropy terms and no spin–orbit coupling. They hold for this slab and coverage, and the slab's size wasn't varied for this case.", "The face is one ideal slab, without steps, defects or impurities other than any that its description names, and it carries one such molecule in each cell.", "These are calculated steps on ideal slabs, and no forecast of whether or where a film grows, even where the methods agree. A rule that we built on such steps called 22 of 50 published cases of selective deposition rightly (44%), where always saying “no selectivity” gets 25."], "binding": {"value": {"quantity": "adsorption energy, which is negative where it binds. With its sign turned it's the barrier to desorption, if none lies in the way of adsorption", "eV": {"r²SCAN+rVV10": -3.01, "optB88-vdW": -2.47, "rev-vdW-DF2": -2.38, "RPBE": 0.37}, "agreement": "The slab's 3 methods with dispersion agree on the sign, and span 0.63 eV, or 21% of r²SCAN+rVV10's value. RPBE, without dispersion, has the opposite sign to r²SCAN+rVV10."}, "relaxed_poses_above_the_lowest_in_r²SCAN+rVV10_eV": "0.00, 0.00, 0.53, 0.58, 0.73, 0.94. These are the relaxations' own energies, before any search for a lower magnetic state.", "held_by": "4 bonds between its Hf and the face's Ru and 3 bonds between its O and the face's Ru", "shortest_distances_Å": {"its Hf to the face's Ru": 2.62, "its O to the face's Ru": 2.1}, "its_most_stretched_bond": "Hf–O, by 12%", "states": {"the surface alone": {"bonded_neighbours_Å": {"Ru49": "9 Ru at 2.57 to 2.70", "Ru50": "9 Ru at 2.57 to 2.70"}, "bader_charges_e": {"Ru49": -0.06, "Ru50": -0.06}, "work_function_eV": 5.15, "d_band_centres_from_the_fermi_level_eV": {"Ru49": -1.65, "Ru50": -1.65}, "dipole_e_Å": 0.02}, "the free molecule": {"bonded_neighbours_Å": {"Hf65": "O87 1.92, O82 1.92, O77 1.93, C69 2.51, C68 2.52, C70 2.52, C67 2.52, C66 2.52", "O82": "C81 1.39, Hf65 1.92"}, "bader_charges_e": {"Hf65": 2.53, "O82": -1.26}, "homo_lumo_gap_eV": {"r²SCAN+rVV10": 5.6}}, "the bound molecule": {"bonded_neighbours_Å": {"Ru49": "O82 2.10, 9 Ru at 2.60 to 2.75, Hf65 3.36", "Ru50": "9 Ru at 2.54 to 2.85, Hf65 2.62", "Hf65": "O77 2.07, O87 2.14, O82 2.16, C67 2.53, C68 2.53, C66 2.53, C70 2.55, C69 2.55, Ru50 2.62, Ru54 3.04, Ru55 3.32, Ru49 3.36", "O82": "C81 1.41, Ru49 2.10, Hf65 2.16"}, "bader_charges_e": {"Ru49": 0.2, "Ru50": -0.4, "Hf65": 2.27, "O82": -1.18, "sum over the atoms from the gas": -0.2}, "work_function_eV": 3.83, "dipole_e_Å": 0.75}}, "vibrations": {"method": "r²SCAN+rVV10, harmonic, with imaginary wavenumbers written as negative", "moving_atoms": "C8H14HfO3", "zero_point_energy_less_the_reactants_eV": 0.04, "wavenumbers_per_cm": [3229, 3219, 3214, 3203, 3188, 3051, 3032, 3014, 2989, 2965, 2959, 2928, 2908, 2892, 1468, 1465, 1463, 1462, 1460, 1458, 1457, 1447, 1445, 1440, 1434, 1392, 1383, 1282, 1170, 1169, 1168, 1152, 1150, 1147, 1144, 1084, 1079, 1065, 1054, 1038, 1037, 1029, 913, 899, 861, 857, 816, 810, 793, 628, 619, 460, 416, 403, 331, 322, 307, 289, 271, 267, 253, 246, 244, 226, 219, 214, 177, 164, 161, 119, 114, 100, 94, 76, 64, 51, 44, 39]}, "positions_Å": "Ru49 1.34 0.80 12.35; Ru50 -0.08 3.11 12.26; Ru54 2.77 3.11 12.35; Ru55 1.34 5.44 12.37; Hf65 0.84 3.15 14.71; C66 0.41 2.46 17.11; C67 0.33 3.87 17.07; C68 -0.80 4.22 16.30; C69 -1.43 3.03 15.87; C70 -0.67 1.94 16.36; H71 1.16 1.88 17.62; H72 1.01 4.54 17.57; H73 -1.13 5.23 16.07; H74 -2.32 2.97 15.26; H75 -0.87 0.90 16.16; C76 3.89 3.85 15.16; O77 2.90 3.08 14.51; H78 4.89 3.46 14.91; H79 3.75 3.79 16.25; H80 3.84 4.91 14.85; C81 2.05 0.20 15.23; O82 1.24 1.04 14.43; H83 1.98 -0.84 14.87; H84 3.10 0.51 15.19; H85 1.70 0.22 16.27; C86 1.28 6.42 15.22; O87 1.28 5.23 14.48; H88 0.39 7.03 14.98; H89 2.17 7.02 14.97; H90 1.29 6.21 16.29"}, "reactions": [{"sort": "scission of one of its C–H bonds", "equation": "HfCp(OMe)₃ → C₈H₁₃HfO₃* + H*, by C–H scission", "reacting_bonds": {"where_the_path's_search_began": "at a C bonded to two C, one H and one Hf, over one Ru atom", "bonds_to_break": ["C70–H75"], "pairs_that_the_search_drew_together": ["H75–Ru50", "C70–Ru50"]}, "outcome": "One saddle was found on the path.", "doubts": ["Some of these results are doubtful; see the notes after them."], "values": [{"quantity": "barrier, from the bound molecule to the highest saddle", "eV": {"r²SCAN+rVV10": 0.53, "optB88-vdW": 0.65, "rev-vdW-DF2": 0.54, "RPBE": 0.92}, "agreement": "The slab's 3 methods with dispersion span 0.12 eV, or 23% of r²SCAN+rVV10's value."}, {"quantity": "energy of the highest saddle, from the reactants apart", "eV": {"r²SCAN+rVV10": -2.48, "optB88-vdW": -1.82, "rev-vdW-DF2": -1.84, "RPBE": 1.29}, "agreement": "The slab's 3 methods with dispersion agree on the sign, and span 0.66 eV, or 27% of r²SCAN+rVV10's value. RPBE, without dispersion, has the opposite sign to r²SCAN+rVV10."}, {"quantity": "reaction energy with all the products on the surface, from the reactants apart", "eV": {"r²SCAN+rVV10": -3.15, "optB88-vdW": -2.36, "rev-vdW-DF2": -2.43, "RPBE": 0.83}, "agreement": "The slab's 3 methods with dispersion agree on the sign, and span 0.79 eV, or 25% of r²SCAN+rVV10's value. RPBE, without dispersion, has the opposite sign to r²SCAN+rVV10."}], "states": [{"state": "the path's start", "is": "a minimum", "energy_eV": -3.01, "lengths_Å": {"C70–H75": 1.08, "H75–Ru50": 2.98, "C70–Ru50": 3.78}, "bonded_neighbours_Å": {"Ru50": "9 Ru at 2.58 to 2.70", "C70": "H75 1.08, C66 1.41, C69 1.41, Hf65 2.55", "H75": "C70 1.08"}, "bader_charges_e": {"Ru50": -0.07, "C70": -0.16, "H75": 0.05, "sum over the atoms from the gas": -0.2}, "work_function_eV": 3.83, "dipole_e_Å": 0.75, "other_bonds_since_the_reactants": "Ru53–Hf65, Ru53–O77, Ru54–Hf65, Ru58–Hf65, Ru58–O87, Ru59–Hf65 and Ru59–O82 formed"}, {"state": "the saddle", "is": "a saddle", "energy_eV": -2.48, "lengths_Å": {"C70–H75": 1.5, "H75–Ru50": 1.65, "C70–Ru50": 2.13}, "imaginary_wavenumber_per_cm": 810, "bonded_neighbours_Å": {"Ru50": "H75 1.65, C70 2.13, 9 Ru at 2.65 to 2.76", "C70": "C66 1.43, C69 1.43, Ru50 2.13, Hf65 2.64", "H75": "Ru50 1.65"}, "bader_charges_e": {"Ru50": 0.07, "C70": -0.27, "H75": -0.01, "sum over the atoms from the gas": -0.54}, "work_function_eV": 3.65, "dipole_e_Å": 0.84, "other_bonds_since_the_reactants": "Ru53–Hf65, Ru53–O77, Ru54–Hf65, Ru58–Hf65, Ru58–O87, Ru59–Hf65 and Ru59–O82 formed"}, {"state": "the path's end", "is": "a minimum", "energy_eV": -3.15, "lengths_Å": {"C70–H75": 2.75, "H75–Ru50": 1.86, "C70–Ru50": 2.13}, "bonded_neighbours_Å": {"Ru50": "H75 1.86, C70 2.13, 9 Ru at 2.58 to 2.77", "C70": "C66 1.44, C69 1.44, Ru50 2.13, Ru54 2.41, Hf65 2.53", "H75": "Ru50 1.86, Ru62 1.89, Ru61 1.90"}, "bader_charges_e": {"Ru50": 0.18, "C70": -0.36, "H75": -0.28, "sum over the atoms from the gas": -0.89}, "work_function_eV": 3.49, "dipole_e_Å": 0.92, "other_bonds_since_the_reactants": "Ru53–Hf65, Ru53–O77, Ru54–Hf65, Ru54–C70, Ru58–Hf65, Ru58–O87, Ru59–Hf65, Ru59–O82 and 2 more formed"}], "vibrations_at_its_top": {"method": "r²SCAN+rVV10, harmonic, with imaginary wavenumbers written as negative", "moving_atoms": "C8H14HfO3Ru", "zero_point_energy_less_the_reactants_eV": -0.16, "wavenumbers_per_cm": [3211, 3195, 3139, 3118, 3030, 3013, 3012, 2995, 2987, 2965, 2928, 2918, 2871, 1859, 1470, 1464, 1462, 1460, 1458, 1449, 1448, 1444, 1431, 1431, 1408, 1359, 1307, 1201, 1174, 1174, 1168, 1156, 1152, 1142, 1127, 1074, 1069, 1056, 1044, 1043, 1027, 876, 857, 854, 847, 785, 782, 629, 596, 436, 397, 386, 377, 326, 322, 305, 303, 298, 288, 266, 253, 244, 235, 223, 201, 193, 188, 170, 164, 159, 147, 137, 135, 110, 109, 104, 95, 60, 57, 41, -817]}, "positions_Å": {"the saddle": "Ru50 0.02 3.10 12.48; Ru53 4.03 0.78 12.37; Ru58 5.46 3.11 12.34; Ru59 4.03 5.45 12.38; Hf65 3.41 3.12 14.60; C66 1.19 1.92 15.21; C67 1.84 2.32 16.39; C68 1.83 3.74 16.44; C69 1.17 4.20 15.27; C70 0.77 3.08 14.47; H71 1.04 0.89 14.90; H72 2.24 1.67 17.15; H73 2.20 4.36 17.24; H74 0.99 5.24 15.01; H75 -0.65 3.08 13.99; C76 4.81 0.32 15.29; O77 3.91 1.03 14.47; H78 4.71 -0.76 15.10; H79 4.58 0.51 16.34; H80 5.85 0.62 15.09; C81 3.76 6.34 15.32; O82 3.88 5.20 14.51; H83 2.85 6.90 15.08; H84 3.73 6.05 16.38; H85 4.62 7.01 15.16; C86 6.44 3.92 15.15; O87 5.49 3.10 14.49; H88 6.41 4.96 14.77; H89 7.45 3.52 14.99; H90 6.23 3.94 16.22", "the path's end": "Ru50 0.04 3.12 12.40; Ru53 4.06 0.78 12.38; Ru54 2.61 3.10 12.29; Ru58 5.50 3.10 12.34; Ru59 4.06 5.46 12.39; Ru61 -1.36 0.74 12.32; Ru62 -2.67 3.12 12.29; Hf65 3.65 3.15 14.62; C66 1.42 1.98 15.05; C67 1.89 2.40 16.30; C68 1.88 3.83 16.31; C69 1.42 4.26 15.05; C70 1.15 3.12 14.21; H71 1.33 0.94 14.74; H72 2.17 1.76 17.13; H73 2.14 4.46 17.15; H74 1.30 5.30 14.76; H75 -1.34 2.33 13.36; C76 5.00 0.31 15.27; O77 4.07 1.04 14.50; H78 4.89 -0.76 15.07; H79 4.83 0.50 16.34; H80 6.04 0.60 15.02; C81 3.98 6.35 15.35; O82 4.10 5.22 14.53; H83 3.04 6.89 15.15; H84 4.02 6.06 16.40; H85 4.81 7.05 15.14; C86 6.67 3.93 15.11; O87 5.71 3.09 14.50; H88 6.60 4.97 14.75; H89 7.68 3.55 14.90; H90 6.52 3.93 16.20"}, "notes_on_the_results": {"doubts": ["In the saddle the molecule comes within 2.9 Å of its periodic image, so the values are those of a crowded layer."]}}, {"sort": "scission of its Hf–OMe bond", "equation": "HfCp(OMe)₃ → Hf(C₅H₅)(OMe)₂* + OMe*", "reacting_bonds": {"where_the_path's_search_began": "with only the ligand brought to a Ru atom bonded to nine Ru", "bonds_to_break": ["Hf65–O82"], "pairs_that_the_search_drew_together": ["O82–Ru49"]}, "outcome": "One saddle was found on the path. The product has a lower form, which a learned potential found and DFT relaxed, and the way to it wasn't calculated. The reaction energy is that form's.", "values": [{"quantity": "barrier, from the bound molecule to the highest saddle", "eV": {"r²SCAN+rVV10": 0.57, "optB88-vdW": 0.54, "rev-vdW-DF2": 0.52, "RPBE": 0.34}, "agreement": "The slab's 3 methods with dispersion span 0.05 eV, or 9% of r²SCAN+rVV10's value."}, {"quantity": "energy of the highest saddle, from the reactants apart", "eV": {"r²SCAN+rVV10": -2.44, "optB88-vdW": -1.93, "rev-vdW-DF2": -1.85, "RPBE": 0.71}, "agreement": "The slab's 3 methods with dispersion agree on the sign, and span 0.59 eV, or 24% of r²SCAN+rVV10's value. RPBE, without dispersion, has the opposite sign to r²SCAN+rVV10."}, {"quantity": "reaction energy with all the products on the surface, from the reactants apart", "eV": {"r²SCAN+rVV10": -2.85, "optB88-vdW": -2.3, "rev-vdW-DF2": -2.25, "RPBE": 0.33}, "agreement": "The slab's 3 methods with dispersion agree on the sign, and span 0.60 eV, or 21% of r²SCAN+rVV10's value. RPBE, without dispersion, has the opposite sign to r²SCAN+rVV10."}], "states": [{"state": "the saddle", "is": "a saddle", "energy_eV": -2.44, "lengths_Å": {"Hf65–O82": 3.42, "O82–Ru49": 2.02}, "imaginary_wavenumber_per_cm": 108, "bonded_neighbours_Å": {"Ru49": "O82 2.02, 9 Ru at 2.58 to 2.76", "Hf65": "O87 2.00, O77 2.01, C66 2.49, C67 2.50, C70 2.50, C68 2.52, C69 2.53, Ru50 2.61, Ru54 3.03, Ru55 3.04", "O82": "C81 1.39, Ru49 2.02"}, "bader_charges_e": {"Ru49": 0.25, "Hf65": 2.19, "O82": -1.09, "sum over the atoms from the gas": -0.19}, "work_function_eV": 3.68, "dipole_e_Å": 0.83, "other_bonds_since_the_reactants": "Ru50–Hf65, Ru54–Hf65, Ru54–O77, Ru55–Hf65 and Ru55–O87 formed"}, {"state": "the settled product", "bonded_neighbours_Å": {"Ru49": "O82 2.19, 9 Ru at 2.58 to 2.76", "Hf65": "O77 1.99, O87 1.99, C67 2.50, C66 2.51, C68 2.51, C70 2.52, C69 2.52, Ru50 2.62, Ru55 2.99, Ru54 3.02", "O82": "C81 1.42, Ru52 2.14, Ru64 2.14, Ru49 2.19"}, "bader_charges_e": {"Ru49": 0.11, "Hf65": 2.17, "O82": -1.11}, "work_function_eV": 3.44, "dipole_e_Å": 0.96}]}], "other_sorts_that_were_searched": [{"sort": "scission of its Hf–C₅H₅ bond", "equation": "HfCp(OMe)₃ → Hf(OMe)₃* + C₅H₅*", "outcome": "The potential ranked it behind those above, so DFT didn't follow it."}], "rates": {"about": "Rates are by transition-state theory, from each named method's energies on r²SCAN+rVV10's structures, with a value for each temperature. The spread is the range of the methods' logarithms. rev-vdW-DF2 and optB88-vdW are close kin, so their agreement shows little. Gases are ideal, with their translation, rigid rotation, symmetry number and spin. Calculated vibrations are r²SCAN+rVV10's harmonic ones, of the whole molecule and of the surface's light atoms that it engages. A small imaginary one counts as real, and any under 50 cm⁻¹ is raised to that. Estimated vibrations come from a rule of ours, which turns a gas's rigid motions into soft vibrations and is fitted to calculated ones, so their prefactors are only typical ones. On 919 calculated states, most of them outside that fit, it misses the free energy's thermal part by 12% on average (about 13-fold in a rate at 280 °C), and by far more with bulky ligands, so it's shifted to match a like calculated state where there is one. Every site is taken to cover 0.2 nm², to match the calculated one, to ignore its neighbours and to trap each molecule that strikes it while it's empty. Desorption follows from that by detailed balance. “At once” marks a constant over kT/h, about 10¹³ s⁻¹, where this theory fails and no spread is given. A reaction's rate is how fast an unreacted site is converted for good, if that were its only reaction. A product can fall back until its by-product leaves, or until a further step uses it up, which is assumed to take a second. Only the time that a site spends unreacted is counted, so a rate can exceed that step's. An H atom that splits off an arriving molecule on a metal is assumed not to return. The rate includes the wait for a molecule, so it can't exceed the collisions, and methods that all reach that limit may still differ on the barrier. Tunnelling, other conformers and a weakly bound molecule's free gliding are left out, so the spread isn't the whole error. These are single steps on an ideal face, and not rates of growth.", "celsius": [150, 250, 350, 450], "gas_pressure_Pa": 10, "log10_collisions_with_a_site_per_second": [4.1, 4.1, 4.1, 4.0], "the_whole_molecule": {"vibrations": "calculated", "entropy_of_adsorption_J_per_mol_K_at_250_C_and_1_bar": -288, "desorption": {"log10_prefactor_per_second_at_250_C": 22.9, "arrhenius_activation_energy_eV_at_250_C": {"r²SCAN+rVV10": 2.95, "rev-vdW-DF2": 2.32, "optB88-vdW": 2.4}, "log10_rate_constant_per_second": {"r²SCAN+rVV10": [-12.2, -5.5, -1.0, 2.3], "rev-vdW-DF2": [-4.7, 0.6, 4.2, 6.7], "optB88-vdW": [-5.7, -0.2, 3.5, 6.1], "spread": [7.5, 6.1, 5.2, 4.4]}}, "log10_share_of_sites_taken_if_it_did_not_react": {"r²SCAN+rVV10": [0.0, 0.0, 0.0, 0.0], "rev-vdW-DF2": [0.0, 0.0, -0.4, -2.7], "optB88-vdW": [0.0, 0.0, -0.1, -2.1], "spread": [0.0, 0.0, 0.4, 2.7]}}, "reactions": [{"equation": "HfCp(OMe)₃ → C₈H₁₃HfO₃* + H*, by C–H scission", "note": "By r²SCAN+rVV10 at 150 °C its H could return within a second, so its rate holds only if that H is carried off.", "vibrations": "calculated", "over_its_transition_state_from_the_bound_molecule": {"log10_prefactor_per_second_at_250_C": 13.0, "arrhenius_activation_energy_eV_at_250_C": {"r²SCAN+rVV10": 0.37, "rev-vdW-DF2": 0.38, "optB88-vdW": 0.49}, "log10_rate_constant_per_second": {"r²SCAN+rVV10": [8.5, 9.4, 9.9, 10.4], "rev-vdW-DF2": [8.4, 9.3, 9.9, 10.3], "optB88-vdW": [7.1, 8.2, 9.0, 9.6], "spread": [1.4, 1.2, 0.9, 0.8]}}, "log10_reverse_rate_constant_per_second": {"r²SCAN+rVV10": [5.3, 6.8, 7.9, 8.7], "rev-vdW-DF2": [6.3, 7.6, 8.6, 9.3], "optB88-vdW": [6.8, 8.1, 9.0, 9.6], "spread": [1.5, 1.3, 1.1, 0.9]}, "log10_chance_that_a_colliding_molecule_reacts_before_it_leaves": {"r²SCAN+rVV10": [0.0, 0.0, 0.0, 0.0], "rev-vdW-DF2": [0.0, 0.0, 0.0, 0.0], "optB88-vdW": [0.0, 0.0, 0.0, 0.0], "spread": [0.0, 0.0, 0.0, 0.0]}, "log10_rate_per_site_per_second_if_it_were_the_only_reaction": {"r²SCAN+rVV10": [4.1, 4.1, 4.1, 4.0], "rev-vdW-DF2": [4.1, 4.1, 4.1, 4.0], "optB88-vdW": [4.1, 4.1, 4.1, 4.0], "spread": [0.0, 0.0, 0.0, 0.0]}}, {"equation": "HfCp(OMe)₃ → Hf(C₅H₅)(OMe)₂* + OMe*", "note": "By r²SCAN+rVV10 at 150 °C its product mostly falls back, so its rate rests on the assumed further step, and would be higher if that is quicker, as when its parts move apart on the metal or one of them desorbs.", "vibrations": "calculated and estimated", "over_its_transition_state_from_the_bound_molecule": {"log10_prefactor_per_second_at_250_C": 13.6, "log10_rate_constant_per_second": {"r²SCAN+rVV10": [7.2, 8.4, 9.2, 9.8], "rev-vdW-DF2": [7.7, 8.8, 9.6, 10.2], "optB88-vdW": [7.5, 8.7, 9.5, 10.1], "spread": [0.5, 0.4, 0.4, 0.4]}}, "log10_rate_per_site_per_second_if_it_were_the_only_reaction": {"r²SCAN+rVV10": [-0.9, -0.8, -0.8, -0.7], "rev-vdW-DF2": [-0.4, -0.5, -0.8, -3.2], "optB88-vdW": [-0.9, -0.8, -0.9, -2.8], "spread": [0.5, 0.3, 0.1, 2.5]}}]}, "run_times": ["placing of the adsorbate's starts, by geometry alone: 5 s on 4 vCPUs (Intel Xeon).", "relaxations with a learned potential, and not DFT, 2 runs (90 atoms): 1 to 26 s each on one shared H100.", "anneals by molecular dynamics, and relaxations with a learned potential, and not DFT, 3 runs (90 atoms): 16 to 31 s each on one shared H100.", "search for poses with the learned potential PET-MAD-S 1.6.0 and D3 (90 atoms): 1,036 s on 16 vCPUs (Intel Xeon).", "r²SCAN+rVV10 relaxation, with the learned potential PET-MAD choosing the steps, 9 runs (64 to 90 atoms): 103 to 616 s each on 16 vCPUs (AMD EPYC, Intel Xeon).", "r²SCAN+rVV10 single point, with a search for lower electronic states, 10 runs (64 to 90 atoms): 693 to 3,558 s each on 16 vCPUs (AMD EPYC, Intel Xeon).", "r²SCAN+rVV10 relaxation of a molecule in the DFT code, with the learned potential PET-MAD choosing the steps (26 atoms): 70 s on 16 vCPUs (AMD EPYC).", "r²SCAN+rVV10 single point of a molecule in the DFT code, with a search for lower electronic states (26 atoms): 55 s on 16 vCPUs (AMD EPYC).", "search for the step's paths with the learned potential PET-MAD and D3(BJ), 3 runs (90 atoms): 1,824 to 5,395 s each on 32 vCPUs (AMD EPYC).", "r²SCAN+rVV10 search for saddles and their ends in the DFT code, with the learned potential PET-MAD choosing the steps, 2 runs (90 atoms): 1,093 to 3,428 s each on 32 vCPUs (AMD EPYC).", "rev-vdW-DF2 single point of a molecule in the DFT code, with a search for lower electronic states (26 atoms): 46 s on 16 vCPUs (AMD EPYC).", "optB88-vdW single point of a molecule in the DFT code, with a search for lower electronic states (26 atoms): 306 s on 16 vCPUs (Intel Xeon).", "RPBE single point of a molecule in the DFT code, with a search for lower electronic states (26 atoms): 16 s on 16 vCPUs (AMD EPYC).", "rev-vdW-DF2 single point, with a search for lower electronic states, 3 runs (64 to 90 atoms): 224 to 545 s each on 16 vCPUs (AMD EPYC, Intel Xeon).", "optB88-vdW single point, with a search for lower electronic states, 3 runs (64 to 90 atoms): 247 to 939 s each on 16 vCPUs (AMD EPYC, Intel Xeon).", "RPBE single point, with a search for lower electronic states, 3 runs (64 to 90 atoms): 226 to 1,068 s each on 16 vCPUs (AMD EPYC, Intel Xeon).", "rev-vdW-DF2 single points on 3 structures in the DFT code, with a search for lower electronic states, 2 runs (90 atoms): 1,123 to 1,506 s each on 16 vCPUs (AMD EPYC, Intel Xeon).", "optB88-vdW single points on 3 structures in the DFT code, with a search for lower electronic states, 2 runs (90 atoms): 1,118 to 1,505 s each on 16 vCPUs (AMD EPYC, Intel Xeon).", "RPBE single points on 3 structures in the DFT code, with a search for lower electronic states, 2 runs (90 atoms): 1,411 to 1,627 s each on 16 vCPUs (Intel Xeon).", "r²SCAN+rVV10 force constants by finite differences in the DFT code, 26 runs (26 to 90 atoms): 259 to 4,392 s each on 16 vCPUs (AMD EPYC, Intel Xeon)."]}